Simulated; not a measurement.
{"material": "amorphous Be₀.₉Ti₀.₁O₁.₁ on monolayer WSe₂", "family": "amorphous insulators on monolayer channels", "design": {"channel": "WSe2", "host": "Be", "guest": "Ti", "share": 0.1, "nitrogen": 0}, "what": "one cell of amorphous Be₀.₉Ti₀.₁O₁.₁", "formula": "Be61Ti7O75", "method": "Quenched from the melt with the learned potential PET-MAD, which also gave the vibrations, and relaxed with its cell in r²SCAN (our DFT code). The gap with vibrations is from one snapshot, so its difference from the gap at rest is noisy. A gap is at Γ. It passes over one filled level for every 20 anions, and up to as many empty ones that are spread over fewer than ten atoms. The optical permittivity is from r²SCAN in VASP.", "check_against_measurements": {"summary": "This method failed its check, against 20 barriers for holes by photoemission on MoS₂ and WS₂ of one or more layers. A change of insulator was 1.31 eV off (root mean square), where 0.5 was allowed and predicting no change gives 1.28. The values were 1.0 eV off, and the worst, one each of TiO₂ and ZnO, 2.5 eV. Three changes of channel on silica were 0.95 eV off, against 0.57. Six conduction edges by internal photoemission were from 0.4 eV too low to 1.4 eV too high. These figures are from before hydrogen was tethered to the anions in the melt. The channel's gap, which the barrier for electrons subtracts, is unchecked, as are the density, the permittivity and the bonds.", "properties": {}}, "caveats": ["By our own rule, a cell is partly crystallised if its cations' strongest Bragg peak is over half a perfect crystal's. Glassy ones have 0.15 to 0.4 of it, and some lie between.", "The hybrid's gaps of these glasses can miss those of real films by about 2 eV either way. Silica's is 9.9 eV against a measured 8.9 (Afanas'ev and Stesmans, 2000)."], "quench_ps": 15.0, "partly_crystallised": false, "density_g_cm3": 2.579, "optical_permittivity_zz": 3.04, "gap_ev": {"r2scan": 3.42, "hse06": 4.749, "dielectric_dependent_pbe0": 6.36, "dielectric_dependent_pbe0_with_vibrations": 6.084}, "cations": {"Be": {"anions_around": 3.525, "median_bond_angstrom": 1.601}, "Ti": {"anions_around": 5.143, "median_bond_angstrom": 1.9}}, "largest_force_left_ev_angstrom": 0.034, "structure_from_learned_potential": {"lattice_angstrom": [[11.044, 0.0, 0.0], [0.0, 11.044, 0.0], [0.0, 0.0, 11.044]], "sites_fractional": [["O", 0.0689, 0.5351, 0.5578], ["O", 0.1579, 0.3881, 0.6854], ["O", 0.0794, 0.9387, 0.6708], ["Be", 0.5875, 0.0399, 0.5219], ["O", 0.0, 0.0368, 0.2262], ["O", 0.0838, 0.8417, 0.1449], ["Be", 0.7612, 0.9112, 0.4545], ["O", 0.047, 0.0284, 0.9003], ["O", 0.618, 0.7136, 0.6304], ["Be", 0.552, 0.7304, 0.7698], ["O", 0.8234, 0.0537, 0.9901], ["O", 0.1792, 0.6137, 0.1557], ["O", 0.2639, 0.0162, 0.1842], ["Be", 0.0116, 0.9905, 0.3866], ["O", 0.2099, 0.6751, 0.3914], ["O", 0.0403, 0.7531, 0.5139], ["Be", 0.9945, 0.7426, 0.8589], ["Be", 0.6532, 0.0766, 0.3116], ["Be", 0.1006, 0.5851, 0.429], ["O", 0.3378, 0.2247, 0.6789], ["O", 0.89, 0.9047, 0.3797], ["Be", 0.1369, 0.7915, 0.4246], ["Be", 0.0271, 0.5666, 0.2055], ["Be", 0.7958, 0.0175, 0.6769], ["Be", 0.2995, 0.4152, 0.4495], ["O", 0.985, 0.4719, 0.1046], ["O", 0.2774, 0.459, 0.3132], ["O", 0.4029, 0.7453, 0.5407], ["Be", 0.5794, 0.952, 0.7351], ["Be", 0.3784, 0.1572, 0.5671], ["Be", 0.1874, 0.753, 0.1136], ["O", 0.6712, 0.6264, 0.2799], ["Be", 0.2809, 0.3638, 0.9422], ["O", 0.1041, 0.1687, 0.7081], ["Be", 0.1392, 0.9536, 0.2217], ["Be", 0.8385, 0.3867, 0.5674], ["Ti", 0.6836, 0.6484, 0.4485], ["Be", 0.3567, 0.6503, 0.6401], ["O", 0.5453, 0.9384, 0.6028], ["Be", 0.6966, 0.5024, 0.9534], ["Be", 0.8572, 0.4279, 0.0766], ["O", 0.1423, 0.4168, 0.9742], ["O", 0.8263, 0.6433, 0.544], ["Be", 0.8196, 0.3388, 0.8407], ["O", 0.478, 0.2314, 0.8781], ["O", 0.3138, 0.8084, 0.0789], ["Be", 0.3776, 0.1476, 0.928], ["Be", 0.0791, 0.3878, 0.5663], ["Be", 0.5301, 0.2596, 0.4724], ["O", 0.1269, 0.809, 0.8597], ["Ti", 0.7434, 0.783, 0.9807], ["O", 0.4812, 0.617, 0.0835], ["O", 0.909, 0.2446, 0.3216], ["O", 0.6301, 0.9102, 0.0172], ["Be", 0.6528, 0.4229, 0.7202], ["O", 0.126, 0.9104, 0.3589], ["Be", 0.2082, 0.2629, 0.6984], ["Be", 0.2304, 0.5255, 0.0445], ["O", 0.7958, 0.4238, 0.4363], ["O", 0.2453, 0.217, 0.9222], ["O", 0.0457, 0.5036, 0.3302], ["Be", 0.3278, 0.5705, 0.8246], ["O", 0.6136, 0.2925, 0.3679], ["Ti", 0.9344, 0.8334, 0.2319], ["Ti", 0.0739, 0.1934, 0.8996], ["Be", 0.1693, 0.6749, 0.8582], ["Be", 0.2904, 0.3562, 0.198], ["Be", 0.377, 0.6916, 0.0343], ["Be", 0.3271, 0.9466, 0.0752], ["O", 0.7799, 0.3876, 0.6907], ["O", 0.7988, 0.8934, 0.6063], ["O", 0.7392, 0.0909, 0.1967], ["Be", 0.1724, 0.1835, 0.4557], ["Be", 0.027, 0.8195, 0.6334], ["Be", 0.3564, 0.6937, 0.4229], ["Be", 0.924, 0.9694, 0.9414], ["Be", 0.5187, 0.6058, 0.2284], ["O", 0.9129, 0.6683, 0.2254], ["Be", 0.9625, 0.226, 0.691], ["Be", 0.6593, 0.4133, 0.4223], ["O", 0.4046, 0.0181, 0.9817], ["O", 0.1533, 0.316, 0.2047], ["O", 0.6962, 0.0259, 0.7759], ["Be", 0.4723, 0.4722, 0.0846], ["O", 0.5129, 0.0494, 0.2937], ["O", 0.7391, 0.6308, 0.0497], ["O", 0.0476, 0.1078, 0.4701], ["O", 0.5839, 0.5152, 0.4852], ["O", 0.6256, 0.4971, 0.8333], ["O", 0.1662, 0.3265, 0.456], ["Be", 0.5108, 0.9299, 0.9412], ["O", 0.515, 0.1522, 0.5471], ["O", 0.5092, 0.8631, 0.8191], ["Be", 0.742, 0.1107, 0.8805], ["O", 0.328, 0.517, 0.559], ["Be", 0.1413, 0.3966, 0.3203], ["Be", 0.0362, 0.0641, 0.6287], ["O", 0.4476, 0.6285, 0.7594], ["Be", 0.4819, 0.3463, 0.3116], ["Be", 0.4645, 0.455, 0.5524], ["O", 0.3354, 0.4208, 0.0731], ["O", 0.6987, 0.0388, 0.4381], ["O", 0.2307, 0.626, 0.7297], ["Be", 0.4934, 0.495, 0.7873], ["O", 0.8287, 0.4419, 0.9428], ["O", 0.4252, 0.3498, 0.4542], ["O", 0.0405, 0.6182, 0.9032], ["O", 0.4089, 0.6548, 0.3029], ["O", 0.2965, 0.1205, 0.4504], ["Be", 0.6418, 0.4004, 0.1613], ["Be", 0.8378, 0.367, 0.3156], ["O", 0.7792, 0.3914, 0.1881], ["Be", 0.7741, 0.6396, 0.1883], ["O", 0.9946, 0.2313, 0.0545], ["O", 0.5967, 0.3992, 0.0288], ["O", 0.7161, 0.2452, 0.8841], ["O", 0.3899, 0.2562, 0.2403], ["Be", 0.9576, 0.2165, 0.4522], ["O", 0.5268, 0.4518, 0.2268], ["O", 0.8071, 0.8655, 0.1383], ["O", 0.2817, 0.6231, 0.9485], ["Be", 0.1049, 0.9302, 0.8078], ["Be", 0.2756, 0.5985, 0.2765], ["Ti", 0.7784, 0.7471, 0.6768], ["O", 0.9496, 0.2764, 0.8233], ["O", 0.8991, 0.1025, 0.6578], ["Be", 0.0211, 0.5, 0.9619], ["O", 0.6974, 0.7322, 0.8305], ["O", 0.9514, 0.7232, 0.712], ["O", 0.9564, 0.3074, 0.5625], ["Ti", 0.3654, 0.1019, 0.2909], ["Be", 0.9734, 0.6437, 0.5822], ["Be", 0.0765, 0.3512, 0.0957], ["Be", 0.5352, 0.8092, 0.5489], ["Be", 0.4254, 0.3058, 0.7604], ["Be", 0.7331, 0.9888, 0.0909], ["O", 0.3647, 0.4292, 0.836], ["O", 0.6487, 0.8064, 0.4348], ["O", 0.519, 0.3946, 0.6752], ["Ti", 0.8998, 0.1517, 0.1765], ["Be", 0.5938, 0.2921, 0.93], ["O", 0.8939, 0.8343, 0.9173], ["Be", 0.1964, 0.5172, 0.6468]]}, "structure_after_r2scan": {"lattice_angstrom": [[10.858, -0.227, -0.028], [-0.227, 11.183, -0.024], [-0.028, -0.024, 11.06]], "sites_fractional": [["O", 0.0625, 0.5333, 0.5563], ["O", 0.1553, 0.3877, 0.6812], ["O", 0.0823, 0.9402, 0.6751], ["Be", 0.5872, 0.0469, 0.5217], ["O", 0.0051, 0.0343, 0.2231], ["O", 0.0865, 0.8398, 0.1419], ["Be", 0.7582, 0.915, 0.4545], ["O", 0.0502, 0.0256, 0.9023], ["O", 0.616, 0.7204, 0.6275], ["Be", 0.5497, 0.7352, 0.7684], ["O", 0.824, 0.0465, 0.9905], ["O", 0.1816, 0.6146, 0.1545], ["O", 0.266, 0.0164, 0.1802], ["Be", 0.0119, 0.9865, 0.3899], ["O", 0.2072, 0.6735, 0.389], ["O", 0.0447, 0.754, 0.5182], ["Be", 0.9952, 0.7406, 0.8609], ["Be", 0.6548, 0.0705, 0.3112], ["Be", 0.0985, 0.579, 0.4275], ["O", 0.3366, 0.2285, 0.6761], ["O", 0.8869, 0.9034, 0.38], ["Be", 0.1384, 0.7894, 0.4236], ["Be", 0.0304, 0.565, 0.2049], ["Be", 0.7915, 0.0151, 0.6808], ["Be", 0.298, 0.4158, 0.4475], ["O", 0.9868, 0.4702, 0.1062], ["O", 0.2782, 0.4598, 0.3115], ["O", 0.3999, 0.7471, 0.5424], ["Be", 0.5722, 0.955, 0.7339], ["Be", 0.3776, 0.1629, 0.5644], ["Be", 0.1901, 0.753, 0.1127], ["O", 0.675, 0.6334, 0.2805], ["Be", 0.2795, 0.3653, 0.9425], ["O", 0.1039, 0.169, 0.7117], ["Be", 0.1395, 0.9534, 0.2188], ["Be", 0.839, 0.3791, 0.5701], ["Ti", 0.6785, 0.6589, 0.4491], ["Be", 0.3574, 0.6492, 0.6396], ["O", 0.5426, 0.9445, 0.6006], ["Be", 0.7052, 0.5033, 0.9543], ["Be", 0.8583, 0.4203, 0.08], ["O", 0.1377, 0.4157, 0.9696], ["O", 0.8223, 0.6496, 0.5421], ["Be", 0.8216, 0.3341, 0.8428], ["O", 0.4773, 0.2357, 0.8765], ["O", 0.3204, 0.8097, 0.0789], ["Be", 0.3774, 0.1484, 0.927], ["Be", 0.0753, 0.3849, 0.5628], ["Be", 0.5304, 0.2646, 0.4696], ["O", 0.1316, 0.8084, 0.8585], ["Ti", 0.7404, 0.7786, 0.9838], ["O", 0.4852, 0.621, 0.0841], ["O", 0.9066, 0.2393, 0.3227], ["O", 0.6253, 0.9013, 0.019], ["Be", 0.6568, 0.4251, 0.7215], ["O", 0.1222, 0.9054, 0.3552], ["Be", 0.207, 0.2667, 0.6966], ["Be", 0.2278, 0.5262, 0.0408], ["O", 0.8019, 0.4199, 0.4408], ["O", 0.2457, 0.2179, 0.9258], ["O", 0.0441, 0.4978, 0.3279], ["Be", 0.3283, 0.5694, 0.8241], ["O", 0.6121, 0.3023, 0.3651], ["Ti", 0.9383, 0.8313, 0.2336], ["Ti", 0.073, 0.1911, 0.9004], ["Be", 0.1699, 0.6747, 0.8575], ["Be", 0.2898, 0.3586, 0.1955], ["Be", 0.3811, 0.6936, 0.0349], ["Be", 0.3309, 0.9473, 0.0743], ["O", 0.7816, 0.3818, 0.6945], ["O", 0.7971, 0.8933, 0.6097], ["O", 0.7395, 0.0805, 0.1966], ["Be", 0.1696, 0.1855, 0.4528], ["Be", 0.0347, 0.818, 0.6378], ["Be", 0.3555, 0.6915, 0.4246], ["Be", 0.925, 0.965, 0.9437], ["Be", 0.5216, 0.6102, 0.2289], ["O", 0.9197, 0.6672, 0.2265], ["Be", 0.962, 0.222, 0.6922], ["Be", 0.6641, 0.4208, 0.4225], ["O", 0.406, 0.0197, 0.9775], ["O", 0.1502, 0.3153, 0.2013], ["O", 0.6918, 0.028, 0.7787], ["Be", 0.4742, 0.4773, 0.0836], ["O", 0.5113, 0.054, 0.2947], ["O", 0.7444, 0.6256, 0.0483], ["O", 0.0452, 0.105, 0.4694], ["O", 0.5864, 0.5181, 0.4844], ["O", 0.6335, 0.5002, 0.8337], ["O", 0.1624, 0.3264, 0.4527], ["Be", 0.5081, 0.9274, 0.9389], ["O", 0.5166, 0.158, 0.5446], ["O", 0.5033, 0.8629, 0.8158], ["Be", 0.7424, 0.1091, 0.8857], ["O", 0.3281, 0.5189, 0.5559], ["Be", 0.1383, 0.3943, 0.3167], ["Be", 0.0358, 0.0614, 0.6348], ["O", 0.4506, 0.6269, 0.7585], ["Be", 0.4806, 0.3529, 0.3119], ["Be", 0.4655, 0.4566, 0.5526], ["O", 0.3341, 0.4248, 0.0719], ["O", 0.7016, 0.043, 0.4395], ["O", 0.2299, 0.6237, 0.7294], ["Be", 0.498, 0.498, 0.7874], ["O", 0.8397, 0.4408, 0.9429], ["O", 0.4231, 0.351, 0.4549], ["O", 0.0381, 0.6178, 0.9051], ["O", 0.4127, 0.6566, 0.3059], ["O", 0.2942, 0.1251, 0.4467], ["Be", 0.6406, 0.4019, 0.1635], ["Be", 0.8397, 0.3623, 0.3192], ["O", 0.7787, 0.3908, 0.1921], ["Be", 0.7793, 0.6371, 0.1878], ["O", 0.9885, 0.2304, 0.0532], ["O", 0.5988, 0.4018, 0.0296], ["O", 0.7177, 0.2416, 0.8966], ["O", 0.3886, 0.2606, 0.2377], ["Be", 0.9512, 0.2077, 0.4537], ["O", 0.5271, 0.4574, 0.2261], ["O", 0.8084, 0.8594, 0.1378], ["O", 0.2838, 0.6243, 0.9469], ["Be", 0.1103, 0.93, 0.8117], ["Be", 0.2768, 0.598, 0.2751], ["Ti", 0.7783, 0.7499, 0.6805], ["O", 0.9478, 0.2702, 0.8239], ["O", 0.8983, 0.0979, 0.6592], ["Be", 0.0068, 0.4972, 0.9575], ["O", 0.6915, 0.7347, 0.8314], ["O", 0.9519, 0.7216, 0.7129], ["O", 0.9531, 0.2987, 0.5635], ["Ti", 0.3644, 0.1074, 0.2888], ["Be", 0.9714, 0.6446, 0.5816], ["Be", 0.0741, 0.3528, 0.0922], ["Be", 0.5333, 0.816, 0.5466], ["Be", 0.4253, 0.3093, 0.7607], ["Be", 0.7327, 0.9803, 0.0914], ["O", 0.3644, 0.4304, 0.8363], ["O", 0.6411, 0.8142, 0.4324], ["O", 0.5199, 0.3994, 0.6755], ["Ti", 0.9031, 0.1461, 0.1775], ["Be", 0.595, 0.2916, 0.935], ["O", 0.8943, 0.8306, 0.9177], ["Be", 0.1928, 0.517, 0.6453]]}, "run_times": ["r²SCAN and HSE06 on the channel in our DFT code, 2 runs (3 to 12 atoms): 24 to 45 s each on 16 vCPUs (AMD EPYC, Intel Xeon).", "melt, quench and vibrations of the glass with PET-MAD, 6 runs (143 atoms): 4,485 to 5,767 s each on 4 vCPUs (AMD EPYC).", "r²SCAN relaxation of the glass in our DFT code, 6 runs (143 atoms): 129 to 551 s each on 16 vCPUs (AMD EPYC, Intel Xeon).", "levels of the glass in our DFT code, once with HSE06 and twice with dielectric-dependent PBE0, 6 runs (143 atoms): 207 to 788 s each on 16 vCPUs (AMD EPYC, Intel Xeon).", "melt and quench of the film with PET-MAD, 16 runs (180 atoms): 1,360 to 6,644 s each on 4 vCPUs (AMD EPYC, Intel Xeon).", "relaxation of the sheet on the film with PET-MAD and D3, 16 runs (216 atoms): 603 to 1,295 s each on 4 vCPUs (AMD EPYC).", "r²SCAN+rVV10 relaxation of the stack in our DFT code, 16 runs (216 atoms): 62 to 134 s each on 16 vCPUs (AMD EPYC, Intel Xeon)."]}